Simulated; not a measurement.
{"material": "amorphous Al₀.₉La₀.₁O₁.₅ on monolayer MoS₂", "family": "amorphous insulators on monolayer channels", "design": {"channel": "MoS2", "host": "Al", "guest": "La", "share": 0.1, "nitrogen": 0}, "what": "one periodic stack of amorphous Al₀.₉La₀.₁O₁.₅ and monolayer MoS₂, with two interfaces", "formula": "Al47La5Mo12H8O82S24", "method": "A stack is periodic, with one perfect trigonal prismatic sheet of 12 formula units between the two faces of a film of the insulator. The film was melted and quenched alone by the learned potential PET-MAD, with every mass set to 25 u, and four hydrogens on each face, which extra anions balance (two H₂O in an oxide). Restraints kept it within 21 Å, the anions apart, and each hydrogen on an anion near its face. That potential, with D3's dispersion, laid the sheet on the film and set the stack's height. Then r²SCAN+rVV10 relaxed its atoms for up to about eight steps at Γ, and r²SCAN at one other k-point lined up the sheet and the film's middle by the potentials at their atoms. The insulator's edges are medians over 6 cells of the glass alone, which PET-MAD quenched and r²SCAN relaxed. They are from PBE0 with 1/ε∞ of exact exchange, in one snapshot of PET-MAD's zero-point and 300 K vibrations. The sheet is cut from the 2H crystal, as r²SCAN+rVV10 relaxes that. Its edges are the free sheet's in HSE06, each moved as spin–orbit coupling moves r²SCAN's. The code is our DFT code, but for the crystal, the spin–orbit shifts and the glass's ε∞, which are VASP's.", "check_against_measurements": {"summary": "This method failed its check, against 20 barriers for holes by photoemission on MoS₂ and WS₂ of one or more layers. A change of insulator was 1.31 eV off (root mean square), where 0.5 was allowed and predicting no change gives 1.28. The values were 1.0 eV off, and the worst, one each of TiO₂ and ZnO, 2.5 eV. Three changes of channel on silica were 0.95 eV off, against 0.57. Six conduction edges by internal photoemission were from 0.4 eV too low to 1.4 eV too high. These figures are from before hydrogen was tethered to the anions in the melt. The channel's gap, which the barrier for electrons subtracts, is unchecked, as are the density, the permittivity and the bonds.", "properties": {}}, "caveats": ["The barriers rest on the dipoles of the film's faces, which the potential and the assumed amount of hydrogen set, and the standard errors leave that out. The potential feels no long-range field, and nothing keeps a film unpolarised. So a stack's barriers are for the film's middle, between faces whose own can differ by 2 eV. An insulator that is grown on a sheet may meet it quite differently, and its screening of the sheet's gap isn't included.", "A stack has a gap if r²SCAN gives it over 0.3 eV at its one k-point. The others are averaged in, and the mean is unsound if they are the majority.", "By our own rule, a cell is partly crystallised if its cations' strongest Bragg peak is over half a perfect crystal's. Glassy ones have 0.15 to 0.4 of it, and some lie between.", "The hybrid's gaps of these glasses can miss those of real films by about 2 eV either way. Silica's is 9.9 eV against a measured 8.9 (Afanas'ev and Stesmans, 2000).", "The quick quench leaves defects in some films, such as molecules of water, or silicon with under four anions."], "against_photoemission": "This very pair wasn't compared. In the check's Al₂O₃ on monolayer MoS₂, the insulator's conduction edge over the channel's valence edge is 0.31 eV above one group's measured value, and the barrier for holes is 0.61 eV below one group's measured value. In the check's Al₂O₃ on multilayer MoS₂, the barrier for holes is within 0.1 eV of the median of 2 series of measurements (whose values span 0.0 eV). This design may miss by another amount.", "this_stack": {"electron_barrier_ev": 2.117, "hole_barrier_ev": 2.857, "r2scan_gap_at_one_k_point_ev": 2.091}, "mean_of_all_stacks": {"electron_barrier_ev": 2.324, "hole_barrier_ev": 2.651, "percent_with_a_gap": 100.0}, "partly_crystallised": false, "strongest_bragg_peak_of_the_cations": 0.207, "closest_pair_across_without_hydrogen": {"atoms": "S–O", "angstrom": 2.84}, "hydrogens_on_no_anion": 0, "oxygens_with_two_or_more_hydrogens": 1, "quench_ps": 14.4, "structure_from_learned_potential": {"lattice_angstrom": [[11.0, 0.0, 0.0], [-5.5, 9.526, 0.0], [0.0, 0.0, 25.843]], "sites_fractional": [["Mo", 0.1739, 0.6705, 0.0605], ["S", 0.8392, 0.3359, 0.0019], ["S", 0.8429, 0.3374, 0.1224], ["Mo", 0.3407, 0.0027, 0.0622], ["S", 0.0058, 0.6699, 0.0015], ["S", 0.0088, 0.6698, 0.1219], ["Mo", 0.1734, 0.1689, 0.0619], ["S", 0.8408, 0.836, 0.0021], ["S", 0.8404, 0.8358, 0.1226], ["Mo", 0.3424, 0.5029, 0.0606], ["S", 0.0062, 0.1671, 0.0014], ["S", 0.0069, 0.1698, 0.1218], ["Mo", 0.5077, 0.8361, 0.0616], ["S", 0.1737, 0.5021, 0.0006], ["S", 0.1729, 0.5013, 0.1184], ["Mo", 0.5087, 0.3373, 0.0631], ["S", 0.1736, 0.0019, 0.0022], ["S", 0.1735, 0.003, 0.1223], ["Mo", 0.6747, 0.6699, 0.0622], ["S", 0.3422, 0.3346, 0.0017], ["S", 0.3401, 0.3374, 0.1222], ["Mo", 0.8402, 0.0017, 0.0623], ["S", 0.5096, 0.6708, 0.0013], ["S", 0.5067, 0.6697, 0.1213], ["Mo", 0.6761, 0.1694, 0.0631], ["S", 0.3423, 0.8386, 0.0011], ["S", 0.3403, 0.835, 0.1216], ["Mo", 0.8412, 0.5031, 0.0623], ["S", 0.5109, 0.1714, 0.0041], ["S", 0.5077, 0.1697, 0.1233], ["Mo", 0.0066, 0.8357, 0.0623], ["S", 0.6746, 0.503, 0.0026], ["S", 0.6754, 0.5044, 0.1229], ["Mo", 0.0051, 0.3338, 0.0608], ["S", 0.6749, 0.0032, 0.0022], ["S", 0.6734, 0.0007, 0.1227], ["Al", 0.2936, 0.8343, 0.6523], ["O", 0.6247, 0.9983, 0.6166], ["La", 0.083, 0.4418, 0.4418], ["Al", 0.8926, 0.1976, 0.692], ["O", 0.8097, 0.9851, 0.3771], ["Al", 0.7072, 0.8069, 0.3919], ["O", 0.2095, 0.0643, 0.5963], ["Al", 0.1634, 0.458, 0.2771], ["O", 0.2369, 0.3487, 0.5634], ["Al", 0.8925, 0.1325, 0.5105], ["Al", 0.0353, 0.8125, 0.6833], ["O", 0.5177, 0.9438, 0.3919], ["O", 0.3822, 0.2138, 0.7177], ["O", 0.5049, 0.4795, 0.7915], ["O", 0.369, 0.1207, 0.9104], ["Al", 0.4778, 0.956, 0.3259], ["O", 0.7738, 0.7092, 0.3541], ["O", 0.6742, 0.7833, 0.6534], ["Al", 0.9786, 0.0689, 0.4039], ["Al", 0.8961, 0.4451, 0.3234], ["O", 0.0758, 0.8311, 0.3829], ["O", 0.7114, 0.4195, 0.3296], ["O", 0.695, 0.5305, 0.6205], ["Al", 0.5419, 0.2629, 0.304], ["O", 0.89, 0.7852, 0.715], ["O", 0.6088, 0.4372, 0.5223], ["O", 0.9986, 0.6341, 0.3242], ["O", 0.5684, 0.9569, 0.7309], ["Al", 0.0856, 0.3324, 0.5952], ["Al", 0.8519, 0.6428, 0.5836], ["O", 0.2922, 0.9031, 0.3297], ["O", 0.0148, 0.8962, 0.2874], ["O", 0.913, 0.3742, 0.3812], ["Al", 0.3233, 0.1224, 0.6548], ["La", 0.4341, 0.7894, 0.4622], ["O", 0.7859, 0.6966, 0.5322], ["Al", 0.1273, 0.8926, 0.5728], ["O", 0.2814, 0.0101, 0.4274], ["O", 0.5428, 0.9098, 0.8265], ["O", 0.012, 0.2236, 0.6458], ["O", 0.1402, 0.5022, 0.6181], ["O", 0.9822, 0.7926, 0.6152], ["Al", 0.425, 0.8538, 0.7728], ["Al", 0.519, 0.637, 0.7617], ["O", 0.6714, 0.7982, 0.7648], ["O", 0.8263, 0.0326, 0.8366], ["O", 0.2196, 0.8019, 0.5881], ["O", 0.9875, 0.3954, 0.2813], ["Al", 0.7045, 0.9839, 0.7817], ["Al", 0.54, 0.8001, 0.6137], ["O", 0.6423, 0.4046, 0.8813], ["O", 0.209, 0.6728, 0.4117], ["Al", 0.5414, 0.2054, 0.8887], ["O", 0.4732, 0.6025, 0.5981], ["O", 0.6864, 0.2728, 0.576], ["Al", 0.4126, 0.1149, 0.4727], ["O", 0.525, 0.7048, 0.3881], ["O", 0.6644, 0.1596, 0.9014], ["O", 0.7333, 0.169, 0.7948], ["O", 0.5236, 0.8291, 0.5467], ["O", 0.917, 0.0076, 0.5393], ["O", 0.4899, 0.6025, 0.2411], ["O", 0.3729, 0.1976, 0.3387], ["Al", 0.6718, 0.3904, 0.4666], ["O", 0.4309, 0.2808, 0.6121], ["O", 0.3793, 0.6733, 0.7674], ["O", 0.9448, 0.5484, 0.5682], ["O", 0.2385, 0.5951, 0.2276], ["O", 0.9789, 0.9438, 0.445], ["O", 0.4857, 0.4762, 0.3354], ["O", 0.8481, 0.0395, 0.7267], ["O", 0.3123, 0.9159, 0.7691], ["O", 0.9638, 0.3434, 0.7375], ["Al", 0.2659, 0.2811, 0.3458], ["Al", 0.5866, 0.5977, 0.6442], ["O", 0.9678, 0.1885, 0.4472], ["La", 0.7207, 0.1526, 0.4055], ["O", 0.8335, 0.3996, 0.4786], ["O", 0.2284, 0.5885, 0.5236], ["Al", 0.3536, 0.5354, 0.5462], ["O", 0.2314, 0.2691, 0.8712], ["Al", 0.8706, 0.8634, 0.5008], ["Al", 0.3907, 0.3705, 0.7376], ["Al", 0.5859, 0.0167, 0.549], ["O", 0.9633, 0.2997, 0.5442], ["Al", 0.7847, 0.8558, 0.7097], ["O", 0.5664, 0.2287, 0.4391], ["O", 0.1901, 0.0801, 0.8041], ["Al", 0.7864, 0.3077, 0.7517], ["O", 0.4542, 0.5711, 0.4911], ["Al", 0.5995, 0.3666, 0.5846], ["O", 0.7347, 0.4235, 0.7701], ["O", 0.8135, 0.9934, 0.252], ["Al", 0.1352, 0.6194, 0.5734], ["O", 0.1732, 0.9889, 0.6938], ["Al", 0.2707, 0.0418, 0.7535], ["La", 0.0515, 0.1949, 0.8029], ["O", 0.504, 0.8656, 0.2766], ["Al", 0.4095, 0.6949, 0.2594], ["Al", 0.628, 0.6039, 0.4886], ["Al", 0.2421, 0.0241, 0.3596], ["Al", 0.6064, 0.4028, 0.8122], ["Al", 0.5838, 0.053, 0.6745], ["O", 0.444, 0.0062, 0.513], ["O", 0.6607, 0.5208, 0.4304], ["Al", 0.1676, 0.7375, 0.3576], ["O", 0.507, 0.3323, 0.2499], ["Al", 0.9456, 0.7646, 0.3317], ["O", 0.136, 0.726, 0.687], ["O", 0.2528, 0.4026, 0.389], ["Al", 0.3042, 0.1612, 0.8566], ["Al", 0.1093, 0.8994, 0.4478], ["Al", 0.7838, 0.1607, 0.8595], ["O", 0.7361, 0.2146, 0.6893], ["O", 0.3354, 0.1988, 0.5018], ["O", 0.412, 0.0221, 0.6572], ["O", 0.393, 0.7545, 0.6557], ["O", 0.1292, 0.1127, 0.3664], ["O", 0.7192, 0.0888, 0.5012], ["O", 0.4734, 0.2268, 0.8245], ["O", 0.7121, 0.7859, 0.4603], ["La", 0.1929, 0.5324, 0.7074], ["Al", 0.3888, 0.5585, 0.3617], ["Al", 0.4406, 0.4392, 0.2636], ["Al", 0.8457, 0.3683, 0.5439], ["O", 0.2502, 0.3524, 0.283], ["O", 0.2948, 0.6041, 0.3168], ["O", 0.4875, 0.5321, 0.7011], ["O", 0.0673, 0.8412, 0.5107], ["Al", 0.6547, 0.5259, 0.3623], ["O", 0.9607, 0.3003, 0.8668], ["O", 0.2279, 0.3546, 0.7453], ["O", 0.5878, 0.1371, 0.3169], ["Al", 0.2964, 0.2253, 0.5616], ["H", 0.8426, 0.0901, 0.2593], ["H", 0.9601, 0.9364, 0.274], ["H", 0.713, 0.9442, 0.2592], ["H", 0.2208, 0.5778, 0.1909], ["H", 0.2504, 0.3162, 0.904], ["H", 0.7199, 0.4676, 0.9027], ["H", 0.5364, 0.8581, 0.8572], ["H", 0.9922, 0.3644, 0.8954]]}, "structure_after_r2scan": {"lattice_angstrom": [[11.0, 0.0, 0.0], [-5.5, 9.526, 0.0], [0.0, 0.0, 25.843]], "sites_fractional": [["Mo", 0.2083, 0.5868, 0.0655], ["S", 0.8741, 0.2522, 0.0052], ["S", 0.8741, 0.2528, 0.1263], ["Mo", 0.374, 0.9205, 0.0659], ["S", 0.0413, 0.5866, 0.0051], ["S", 0.0401, 0.5869, 0.1252], ["Mo", 0.2077, 0.0871, 0.0658], ["S", 0.8749, 0.7539, 0.0048], ["S", 0.8744, 0.7538, 0.1258], ["Mo", 0.3752, 0.4208, 0.0663], ["S", 0.0414, 0.087, 0.0051], ["S", 0.0403, 0.0863, 0.1262], ["Mo", 0.5423, 0.7535, 0.0653], ["S", 0.2082, 0.4197, 0.0053], ["S", 0.2074, 0.4195, 0.1262], ["Mo", 0.5403, 0.2531, 0.0661], ["S", 0.2083, 0.9214, 0.005], ["S", 0.2074, 0.9203, 0.1263], ["Mo", 0.7084, 0.5866, 0.0653], ["S", 0.3741, 0.2551, 0.0063], ["S", 0.374, 0.2534, 0.1268], ["Mo", 0.8742, 0.9203, 0.0654], ["S", 0.5412, 0.586, 0.0049], ["S", 0.5437, 0.5876, 0.1258], ["Mo", 0.707, 0.0864, 0.0658], ["S", 0.3748, 0.7539, 0.0052], ["S", 0.3768, 0.7544, 0.1255], ["Mo", 0.874, 0.4189, 0.0654], ["S", 0.5395, 0.0859, 0.006], ["S", 0.5406, 0.0867, 0.1267], ["Mo", 0.0416, 0.7546, 0.0654], ["S", 0.7074, 0.4187, 0.0052], ["S", 0.708, 0.4201, 0.1261], ["Mo", 0.0408, 0.2529, 0.0657], ["S", 0.7078, 0.9209, 0.0048], ["S", 0.7077, 0.9195, 0.126], ["Al", 0.2859, 0.8553, 0.6526], ["O", 0.6158, 0.0193, 0.6157], ["La", 0.0726, 0.4632, 0.4411], ["Al", 0.8867, 0.2181, 0.6914], ["O", 0.8005, 0.0054, 0.377], ["Al", 0.6947, 0.8271, 0.3903], ["O", 0.2023, 0.0843, 0.5953], ["Al", 0.148, 0.473, 0.276], ["O", 0.2282, 0.3704, 0.5632], ["Al", 0.8829, 0.1552, 0.5098], ["Al", 0.0269, 0.8334, 0.6821], ["O", 0.5095, 0.9648, 0.3896], ["O", 0.3749, 0.234, 0.7172], ["O", 0.499, 0.5008, 0.7909], ["O", 0.377, 0.1353, 0.9093], ["Al", 0.4671, 0.9767, 0.3238], ["O", 0.7628, 0.7294, 0.3536], ["O", 0.666, 0.8049, 0.6527], ["Al", 0.9689, 0.0876, 0.4039], ["Al", 0.8845, 0.4659, 0.3223], ["O", 0.0652, 0.8529, 0.381], ["O", 0.7006, 0.4409, 0.3287], ["O", 0.6873, 0.5537, 0.619], ["Al", 0.5319, 0.2846, 0.3027], ["O", 0.882, 0.8058, 0.7142], ["O", 0.5993, 0.4586, 0.5215], ["O", 0.9886, 0.6549, 0.3225], ["O", 0.5641, 0.9796, 0.7304], ["Al", 0.0767, 0.3535, 0.5947], ["Al", 0.8442, 0.6656, 0.5819], ["O", 0.2819, 0.9247, 0.3287], ["O", 0.9939, 0.9103, 0.2836], ["O", 0.9035, 0.3979, 0.3803], ["Al", 0.3157, 0.1434, 0.6539], ["La", 0.4249, 0.8102, 0.4612], ["O", 0.7774, 0.7188, 0.5303], ["Al", 0.1215, 0.9128, 0.5714], ["O", 0.2707, 0.0295, 0.4269], ["O", 0.5378, 0.9323, 0.8259], ["O", 0.0052, 0.2429, 0.645], ["O", 0.1307, 0.5231, 0.6177], ["O", 0.975, 0.8147, 0.6138], ["Al", 0.4208, 0.8746, 0.7718], ["Al", 0.513, 0.658, 0.761], ["O", 0.6652, 0.8196, 0.7643], ["O", 0.8237, 0.0567, 0.8356], ["O", 0.2128, 0.8225, 0.5887], ["O", 0.9717, 0.4107, 0.2802], ["Al", 0.6999, 0.0077, 0.7813], ["Al", 0.5309, 0.821, 0.6132], ["O", 0.6415, 0.4301, 0.8796], ["O", 0.2001, 0.6932, 0.4097], ["Al", 0.5476, 0.2305, 0.8864], ["O", 0.4641, 0.6236, 0.5974], ["O", 0.6773, 0.2951, 0.5754], ["Al", 0.4019, 0.1349, 0.4722], ["O", 0.5127, 0.7246, 0.3863], ["O", 0.677, 0.1959, 0.9019], ["O", 0.7283, 0.1929, 0.7947], ["O", 0.5146, 0.8492, 0.546], ["O", 0.9051, 0.0288, 0.5385], ["O", 0.4707, 0.6209, 0.2383], ["O", 0.3632, 0.2189, 0.338], ["Al", 0.6616, 0.4106, 0.4659], ["O", 0.4218, 0.3028, 0.6115], ["O", 0.3733, 0.6937, 0.7671], ["O", 0.9359, 0.5699, 0.5673], ["O", 0.2167, 0.6065, 0.2257], ["O", 0.9679, 0.9614, 0.4454], ["O", 0.4758, 0.4991, 0.3334], ["O", 0.8419, 0.0605, 0.7264], ["O", 0.3069, 0.9348, 0.7673], ["O", 0.9578, 0.3642, 0.7366], ["Al", 0.2536, 0.2999, 0.3445], ["Al", 0.5784, 0.6193, 0.6432], ["O", 0.9592, 0.2092, 0.4465], ["La", 0.7105, 0.1734, 0.4043], ["O", 0.8229, 0.4195, 0.478], ["O", 0.2186, 0.6092, 0.523], ["Al", 0.3441, 0.5565, 0.5456], ["O", 0.2288, 0.2804, 0.8731], ["Al", 0.8522, 0.8848, 0.4996], ["Al", 0.3853, 0.3916, 0.7367], ["Al", 0.5763, 0.0364, 0.5482], ["O", 0.9544, 0.3216, 0.5437], ["Al", 0.7773, 0.8771, 0.7089], ["O", 0.5553, 0.2491, 0.4384], ["O", 0.1888, 0.0967, 0.8049], ["Al", 0.7809, 0.3296, 0.7507], ["O", 0.4432, 0.5906, 0.4901], ["Al", 0.5903, 0.3886, 0.584], ["O", 0.7301, 0.4464, 0.7686], ["O", 0.8021, 0.0223, 0.2516], ["Al", 0.126, 0.6409, 0.573], ["O", 0.166, 0.0093, 0.6931], ["Al", 0.2659, 0.0611, 0.7523], ["La", 0.0522, 0.2122, 0.8027], ["O", 0.4858, 0.8847, 0.2733], ["Al", 0.3904, 0.7138, 0.2558], ["Al", 0.6167, 0.6233, 0.4876], ["Al", 0.2341, 0.0457, 0.3597], ["Al", 0.6023, 0.426, 0.8109], ["Al", 0.5768, 0.0744, 0.6738], ["O", 0.435, 0.0268, 0.5121], ["O", 0.65, 0.5409, 0.4295], ["Al", 0.157, 0.7586, 0.3561], ["O", 0.4974, 0.3551, 0.2489], ["Al", 0.9338, 0.7848, 0.3301], ["O", 0.1267, 0.7464, 0.6865], ["O", 0.2411, 0.4229, 0.3869], ["Al", 0.3046, 0.1757, 0.8574], ["Al", 0.0982, 0.9163, 0.4471], ["Al", 0.7891, 0.1897, 0.8583], ["O", 0.7298, 0.235, 0.6888], ["O", 0.3251, 0.2195, 0.5012], ["O", 0.4048, 0.0434, 0.657], ["O", 0.3858, 0.776, 0.6561], ["O", 0.1188, 0.1314, 0.3658], ["O", 0.7094, 0.1099, 0.5002], ["O", 0.4727, 0.2489, 0.8235], ["O", 0.6969, 0.806, 0.4589], ["La", 0.1838, 0.5549, 0.7077], ["Al", 0.3767, 0.5793, 0.3595], ["Al", 0.4293, 0.4608, 0.2623], ["Al", 0.8365, 0.3897, 0.5435], ["O", 0.2377, 0.3701, 0.2818], ["O", 0.2813, 0.6221, 0.3143], ["O", 0.4813, 0.553, 0.7005], ["O", 0.0674, 0.8559, 0.5093], ["Al", 0.6433, 0.5467, 0.3614], ["O", 0.9676, 0.3277, 0.8634], ["O", 0.2226, 0.3754, 0.7451], ["O", 0.5772, 0.1583, 0.3152], ["Al", 0.2865, 0.2458, 0.5611], ["H", 0.8326, 0.1201, 0.2572], ["H", 0.94, 0.9525, 0.2714], ["H", 0.7009, 0.9743, 0.257], ["H", 0.1691, 0.607, 0.1944], ["H", 0.2441, 0.3289, 0.9055], ["H", 0.7235, 0.4916, 0.8994], ["H", 0.5323, 0.8813, 0.8567], ["H", 0.0019, 0.3915, 0.8921]]}, "definitions": "The barrier for holes is the channel's valence edge less the insulator's, and that for electrons is the insulator's conduction edge less the channel's. By our own rule, the glass's valence edge passes over one filled level for every 20 anions, which in oxides usually puts it 0.2 to 0.7 eV under the highest, and with nitrogen can put it further. Its conduction edge passes over up to as many empty levels that are spread over fewer than ten atoms.", "run_times": ["r²SCAN and HSE06 on the channel in our DFT code, 2 runs (3 to 12 atoms): 8 to 30 s each on 16 vCPUs (AMD EPYC, Intel Xeon).", "melt, quench and vibrations of the glass with PET-MAD, 6 runs (120 atoms): 2,777 to 2,895 s each on 4 vCPUs (AMD EPYC).", "r²SCAN relaxation of the glass in our DFT code, 6 runs (120 atoms): 106 to 367 s each on 16 vCPUs (AMD EPYC, Intel Xeon).", "levels of the glass in our DFT code, once with HSE06 and twice with dielectric-dependent PBE0, 6 runs (120 atoms): 172 to 497 s each on 16 vCPUs (AMD EPYC, Intel Xeon).", "melt and quench of the film with PET-MAD, 16 runs (142 atoms): 2,081 to 4,354 s each on 4 vCPUs (AMD EPYC).", "relaxation of the sheet on the film with PET-MAD and D3, 16 runs (178 atoms): 449 to 817 s each on 4 vCPUs (AMD EPYC).", "r²SCAN+rVV10 relaxation of the stack in our DFT code, 16 runs (178 atoms): 58 to 168 s each on 16 vCPUs (AMD EPYC, Intel Xeon)."]}